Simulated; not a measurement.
{"title": "Selective deposition: binding and first reactions of Ru(dmbd)(CO)₃ [tricarbonyl(2,3-dimethylbutadiene)ruthenium] on Si(100)-(2×1), with one Cl on each dimer atom", "notation": "A star marks what is bound to the surface. dmbd is 2,3-dimethylbutadiene and CO is carbonyl.", "series": [{"series": "Selective deposition: Ru(dmbd)(CO)₃ [tricarbonyl(2,3-dimethylbutadiene)ruthenium] on each surface", "what_changes": "the surface"}, {"series": "Selective deposition: each precursor on Si(100)-(2×1), with one Cl on each dimer atom", "what_changes": "the precursor"}], "method": {"slab": "The slab was cut from the bulk crystal, with 7 atomic layers and an H-capped back. The lowest 2 layers and their H are held. For this record DFT relaxed all but the 32 held atoms of the slab's 80 (Si₅₆H₁₆Cl₈), in a periodic cell of 10.87 by 10.87 Å at 90° (1.18 nm²) that is 32.5 Å high.", "dft": "Plane-wave PAW DFT, with a cutoff of 540 eV (around which the plane waves fade out), a 2×2 mesh of k-points shifted from Γ by 0.5 and 0.5 of a step, Gaussian smearing of 0.01 eV and a dipole correction. Each gas is one molecule in a box, at the same cutoff. Structures were converged on r²SCAN+rVV10's own forces, to 0.03 eV/Å unless a doubt says otherwise, by our optimiser, in which a learned potential only chooses the next point. Each energy is then a single point with a search for lower electronic states, magnetic ones included. The values in HSE06-D3(BJ), optB88-vdW and rev-vdW-DF2 are such single points on r²SCAN+rVV10's structures, and not those methods' own minima or saddles. ωB97M-V was run only where r²SCAN+rVV10 gives the slab a gap of over 1.2 eV in all the states concerned.", "search_for_poses": "Poses of the whole molecule were proposed by the learned potential PET-MAD-S 1.6.0 and another learned potential, from 240 starts and by brief heating. DFT relaxed 7 of the lowest. The bound state is the lowest that stayed whole, of those and of the reactions' own starts, and a lower one may exist.", "search_for_reactions": "The sorts of reaction were chosen by rule, from the molecule's groups and the face's sites. Each was searched with the potential PET-MAD (PET-MAD-S 1.6, learned from r²SCAN without spin), with D3(BJ) added, from many docked starts at a few sites of each kind and from the lowest poses, by climbing from half-made bonds and by driving them. A second search with a learned potential proposed further paths. DFT followed the likeliest paths of the likeliest sorts, going by their tops and by how firmly their products are held. A product is its own path's, and a lower one may lie at another site. A saddle has a negative curvature in DFT, and was followed down on both sides. No barrier was searched for between the gas, the bound state and a path's own start. A lower path, or another reaction altogether, may exist.", "warnings": "The optimiser's points go through the program's interface for dynamics, which can warn of a trajectory's energy whenever the search jumps to an unrelated structure. A real change of electronic state at a given structure shows against its single point, and is then listed as a doubt.", "states": "All of these are r²SCAN+rVV10's, unless a key names another method. An atom's number is its place in the cell, and a bonded neighbour is any atom within about 1.3 times the sum of the covalent radii, which at a saddle can be a mere contact. Energies count from the surface before the step, with any arriving gas far away. An imaginary wavenumber is from DFT's curvature along a direction that the optimiser's model gave, so its size is a lower limit. Bader's charges are left out where their basins were doubtful, and on a slab with covalent bonds between like atoms, where their signs can mislead. Löwdin's are on another scale, and are too positive by the electrons that their orbitals miss, as their mean shows. A slab's gap and edges are those of the whole thin slab at its k-points, surface states and underside included, so they aren't the material's own. Those points omit Γ, so they can overstate even the slab's gap, and serve only to compare states. Where a molecule has no bound empty level, its LUMO is a state of its box. The dipole is the whole cell's, and is positive where its positive end is on top. Lists of vibrations hold the other atoms still, and so can give a smaller imaginary one. Positions are those of the molecule and the atoms that hold it, with the vacuum along +z."}, "known_errors": ["This method's transition states missed our check against measurements: r²SCAN+rVV10 put 18 of 19, mostly of small molecules on silicon and metals, lower against the gas than experiments do, and was off by 0.38 eV on average (76% of their mean size, or 3.7 decades in a rate at 250 °C), and rev-vdW-DF2 by 0.30 eV (59%). A second check judged r²SCAN+rVV10's mean errors by pass marks that we fixed beforehand. Its measurements are mostly of small molecules, and its desorptions mostly of weakly bound ones, near 200 K. The 55 free-energy barriers to desorption from metals were 22% off, mostly too high, which passes, but is no better than guessing one value for all (rev-vdW-DF2 was 30% off, mostly too low, and misses). Without Au and Ag r²SCAN+rVV10's error is 32%, which would miss. The 31 on bare oxides and graphite were 18% off, which passes (rev-vdW-DF2 was 29% off, and misses). The 20 prefactors of desorption were 1.5 decades off, mostly too high, which only just passes, but is no better than guessing one value for all. The 16 free-energy barriers to a first reaction on metals were 26% off, mostly too low, which misses (rev-vdW-DF2 was 26% off, mostly too low, and misses). The 14 free-energy barriers to a layer's decomposition on metals were 51% off, mostly too high, which misses, and is no better than guessing one value for all (rev-vdW-DF2 was 50% off, and misses). The worst was four times too high, in a perfect layer that left its fragments no free site, and 3 more layers gave no value. The 10 chances that a precursor reacts at a collision were 4.2 decades off, too high in 8, which misses, and is no better than guessing one value for all (rev-vdW-DF2 was 4.0 decades off, too high in 8, and misses). About half of those references are our estimates from the dose that saturates a face, whereas the calculation is for its best site. The 12 chances that H₂ or CH₄ reacts at a collision with a metal were 1.6 decades off, too high in 12, which passes (rev-vdW-DF2 was 1.0 decades off, too high in 10, and passes). The 43 full layers' densities were 27% off, which misses. On metals the outcome was right for 42 of 43 molecules that react on heating, and 18 of 27 that leave whole, which misses. Another 5 of its slowest cases hadn't ended. No rate was checked for a precursor of Mo, Ru or Hf, on a native oxide, or for any precursor on a layer.", "In r²SCAN+rVV10, 39 bound states moved by 0.02 eV on average (1% of the binding), and by 0.2 eV at most. The tops of 34 fastest reactions moved by 0.11 eV (11% of the barrier): four were lower by 0.1 to 0.5 eV, and three were higher, the worst by 0.8 and 1.2 eV. Once a slower reaction's top fell by 0.5 eV, which made it the fastest. Both searches share their potentials and their rules for sites, so they can miss the same path.", "Outside the rates, energies are electronic ones, extrapolated to no smearing, with no zero-point, thermal or entropy terms and no spin–orbit coupling. They hold for this slab and coverage, and the slab's size wasn't varied for this case.", "The face is one ideal slab, without steps, defects or impurities other than any that its description names, and it carries one such molecule in each cell.", "These are calculated steps on ideal slabs, and no forecast of whether or where a film grows, even where the methods agree. A rule that we built on such steps called 22 of 50 published cases of selective deposition rightly (44%), where always saying “no selectivity” gets 25."], "binding": {"value": {"quantity": "adsorption energy, which is negative where it binds. With its sign turned it's the barrier to desorption, if none lies in the way of adsorption", "eV": {"r²SCAN+rVV10": -0.53, "HSE06-D3(BJ)": -0.56, "optB88-vdW": -0.69, "rev-vdW-DF2": -0.47}, "agreement": "The slab's 4 methods with dispersion agree on the sign, and span 0.22 eV, or 42% of r²SCAN+rVV10's value."}, "relaxed_poses_above_the_lowest_in_r²SCAN+rVV10_eV": "0.00, 0.02, 0.02, 0.02, 0.04, 0.04, 0.11. These are the relaxations' own energies, before any search for a lower magnetic state.", "held_by": "no bond or hydrogen bond, going by distances", "shortest_distances_Å": {"its H to the face's Cl": 2.89}, "states": {"the surface alone": {"bonded_neighbours_Å": {"Cl77": "Si53 2.06"}, "loewdin_charges_e": {"Cl77": -0.2, "mean of all atoms": 0.04}, "gap_eV": {"r²SCAN+rVV10": 1.5, "HSE06-D3(BJ)": 1.95}, "band_edges_from_the_vacuum_eV": {"r²SCAN+rVV10": {"highest_filled": -6.22, "lowest_empty": -4.71}, "HSE06-D3(BJ)": {"highest_filled": -6.55, "lowest_empty": -4.6}}, "dipole_e_Å": -0.66}, "the free molecule": {"bonded_neighbours_Å": {"Ru81": "C100 1.91, C98 1.91, C102 1.91, C87 2.20, C82 2.20, C85 2.21, C83 2.21", "H91": "C84 1.09", "H93": "C86 1.09"}, "loewdin_charges_e": {"Ru81": 0.75, "H91": 0.2, "H93": 0.2, "mean of all atoms": 0.05}, "homo_lumo_gap_eV": {"r²SCAN+rVV10": 4.22, "HSE06-D3(BJ)": 5.02}}, "the bound molecule": {"bonded_neighbours_Å": {"Cl77": "Si53 2.06", "Ru81": "C100 1.91, C98 1.91, C102 1.91, C82 2.20, C87 2.20, C83 2.22, C85 2.22", "H91": "C84 1.09", "H93": "C86 1.09"}, "loewdin_charges_e": {"Cl77": -0.19, "Ru81": 0.75, "H91": 0.19, "H93": 0.19, "mean of all atoms": 0.04}, "gap_eV": {"r²SCAN+rVV10": 1.05, "HSE06-D3(BJ)": 1.55}, "dipole_e_Å": -0.68}}, "vibrations": {"method": "r²SCAN+rVV10, harmonic, with imaginary wavenumbers written as negative", "moving_atoms": "C9H10O3Ru", "zero_point_energy_less_the_reactants_eV": 0.01, "wavenumbers_per_cm": [3193, 3192, 3136, 3130, 3114, 3112, 3087, 3086, 3014, 3013, 2092, 2038, 2010, 1511, 1501, 1492, 1485, 1470, 1465, 1435, 1402, 1397, 1349, 1275, 1204, 1045, 1043, 1020, 1001, 1000, 946, 931, 923, 823, 793, 727, 623, 589, 569, 536, 511, 509, 490, 477, 463, 459, 454, 445, 437, 399, 384, 357, 322, 208, 190, 172, 165, 93, 93, 83, 80, 75, 69, 43, 37, 32, 28, 17, 15]}, "positions_Å": "Si53 7.65 5.94 14.93; Cl77 8.17 5.42 16.85; Ru81 8.77 4.83 20.80; C82 8.75 6.76 21.86; C83 7.79 6.82 20.79; C84 7.89 7.87 19.73; C85 6.78 5.82 20.80; C86 5.72 5.72 19.74; C87 6.84 4.86 21.87; H88 9.61 7.42 21.78; H89 8.43 6.58 22.88; H90 8.92 8.23 19.64; H91 7.56 7.52 18.75; H92 7.27 8.73 20.00; H93 6.07 6.02 18.76; H94 4.87 6.36 20.01; H95 5.35 4.70 19.67; H96 6.17 4.01 21.79; H97 7.02 5.19 22.89; C98 10.25 5.32 19.70; O99 11.15 5.66 19.07; C100 8.26 3.34 19.71; O101 7.91 2.44 19.09; C102 9.72 3.86 22.15; O103 10.26 3.32 22.99"}, "reactions": [{"sort": "loss of its CO to the gas", "equation": "Ru(dmbd)(CO)₃ → Ru(dmbd)(CO)₂* + CO", "reacting_bonds": {"where_the_path's_search_began": "at a Cl atom bonded to one Si", "bonds_to_form": ["Ru81–Cl76"], "bonds_to_break": ["Ru81–C100"]}, "outcome": "One saddle was found on the path.", "doubts": ["Some of these results are doubtful; see the notes after them."], "values": [{"quantity": "barrier, from the bound molecule to the highest saddle", "eV": {"r²SCAN+rVV10": 1.84, "HSE06-D3(BJ)": 1.8, "optB88-vdW": 1.72, "rev-vdW-DF2": 1.82}, "agreement": "The slab's 4 methods with dispersion span 0.12 eV, or 7% of r²SCAN+rVV10's value."}, {"quantity": "energy of the highest saddle, from the reactants apart", "eV": {"r²SCAN+rVV10": 1.31, "HSE06-D3(BJ)": 1.24, "optB88-vdW": 1.03, "rev-vdW-DF2": 1.35}, "agreement": "The slab's 4 methods with dispersion agree on the sign, and span 0.32 eV, or 24% of r²SCAN+rVV10's value."}, {"quantity": "reaction energy with all the products on the surface, from the reactants apart", "eV": {"r²SCAN+rVV10": 1.13, "HSE06-D3(BJ)": 1.03, "optB88-vdW": 0.83, "rev-vdW-DF2": 1.16}, "agreement": "The slab's 4 methods with dispersion agree on the sign, and span 0.33 eV, or 29% of r²SCAN+rVV10's value."}, {"quantity": "reaction energy with the by-product in the gas, from the reactants apart", "eV": {"r²SCAN+rVV10": 1.31, "HSE06-D3(BJ)": 1.21, "optB88-vdW": 1.07, "rev-vdW-DF2": 1.32}, "agreement": "The slab's 4 methods with dispersion agree on the sign, and span 0.25 eV, or 19% of r²SCAN+rVV10's value."}, {"quantity": "desorption energy of the by-product, which includes the surface's relaxation afterwards, with no barrier searched for", "eV": {"r²SCAN+rVV10": 0.17, "HSE06-D3(BJ)": 0.18, "optB88-vdW": 0.23, "rev-vdW-DF2": 0.16}, "agreement": "The slab's 4 methods with dispersion agree on the sign, and span 0.07 eV, or 41% of r²SCAN+rVV10's value."}], "notes": ["Where two minima follow each other on the path, the saddle between them wasn't located. They can differ in conformation or in bonding."], "states": [{"state": "the path's start", "is": "a minimum", "energy_eV": -0.43, "lengths_Å": {"Ru81–Cl76": 4.1, "Ru81–C100": 1.91}, "bonded_neighbours_Å": {"Cl76": "Si52 2.06", "Ru81": "C98 1.91, C102 1.91, C100 1.91, C82 2.20, C87 2.20, C83 2.22, C85 2.22", "C100": "O101 1.15, Ru81 1.91"}, "loewdin_charges_e": {"Cl76": -0.19, "Ru81": 0.74, "C100": 0.19, "mean of all atoms": 0.04}, "gap_eV": {"r²SCAN+rVV10": 1.2, "HSE06-D3(BJ)": 1.71}, "dipole_e_Å": -0.52}, {"state": "the saddle", "is": "a saddle", "energy_eV": 1.31, "lengths_Å": {"Ru81–Cl76": 2.98, "Ru81–C100": 3.24}, "angles_deg": {"C100–Ru81–Cl76": 69}, "imaginary_wavenumber_per_cm": 29, "bonded_neighbours_Å": {"Cl76": "Si52 2.08", "Ru81": "C102 1.87, C98 1.88, C82 2.09, C83 2.22, C87 2.23, C85 2.27", "C100": "O101 1.13"}, "loewdin_charges_e": {"Cl76": -0.19, "Ru81": 0.63, "C100": 0.21, "mean of all atoms": 0.04}, "gap_eV": {"r²SCAN+rVV10": 0.69, "HSE06-D3(BJ)": 1.19}, "dipole_e_Å": -0.49}, {"state": "intermediate 1", "is": "a minimum", "energy_eV": 1.3, "lengths_Å": {"Ru81–Cl76": 2.92, "Ru81–C100": 4.04}}, {"state": "the path's end", "is": "a minimum", "energy_eV": 1.13, "lengths_Å": {"Ru81–Cl76": 2.71, "Ru81–C100": 5.25}, "bonded_neighbours_Å": {"Cl76": "Si52 2.10, Ru81 2.71", "Ru81": "C98 1.88, C102 1.88, C82 2.10, C83 2.20, C87 2.21, C85 2.24, Cl76 2.71", "C100": "O101 1.13"}, "loewdin_charges_e": {"Cl76": -0.16, "Ru81": 0.64, "C100": 0.25, "mean of all atoms": 0.04}, "gap_eV": {"r²SCAN+rVV10": 0.68, "HSE06-D3(BJ)": 1.19}, "dipole_e_Å": -0.64}, {"state": "the surface after the step", "is": "a minimum", "lengths_Å": {"Ru81–Cl76": 2.71}, "bonded_neighbours_Å": {"Cl76": "Si52 2.10, Ru81 2.71", "Ru81": "C98 1.88, C102 1.88, C82 2.10, C83 2.20, C87 2.21, C85 2.24, Cl76 2.71"}, "loewdin_charges_e": {"Cl76": -0.16, "Ru81": 0.64, "mean of all atoms": 0.04}, "gap_eV": {"r²SCAN+rVV10": 0.68, "HSE06-D3(BJ)": 1.19}, "band_edges_from_the_vacuum_eV": {"r²SCAN+rVV10": {"highest_filled": -5.38, "lowest_empty": -4.7}, "HSE06-D3(BJ)": {"highest_filled": -5.85, "lowest_empty": -4.66}}, "dipole_e_Å": -0.65}, {"state": "the leaving gas", "is": "a molecule of CO", "bonded_neighbours_Å": {"C100": "O101 1.13"}, "loewdin_charges_e": {"C100": 0.27, "mean of all atoms": 0.09}, "homo_lumo_gap_eV": {"r²SCAN+rVV10": 7.82, "HSE06-D3(BJ)": 9.19}}], "vibrations_at_its_top": {"method": "r²SCAN+rVV10, harmonic, with imaginary wavenumbers written as negative", "moving_atoms": "C9H10O3Ru", "zero_point_energy_less_the_reactants_eV": -0.06, "wavenumbers_per_cm": [3190, 3155, 3130, 3125, 3109, 3091, 3080, 3073, 3020, 3012, 2151, 2031, 1977, 1513, 1505, 1495, 1484, 1475, 1466, 1442, 1403, 1394, 1349, 1269, 1202, 1051, 1032, 1028, 1016, 1005, 991, 924, 892, 843, 761, 730, 624, 581, 576, 536, 520, 513, 487, 474, 459, 432, 413, 389, 345, 316, 208, 193, 177, 162, 142, 131, 101, 100, 91, 78, 72, 62, 49, 45, 35, 25, 23, 14, -35]}, "positions_Å": {"the saddle": "Si52 4.93 3.20 14.94; Cl76 5.52 2.58 16.84; Ru81 5.94 2.76 19.78; C82 6.10 2.63 21.86; C83 4.94 1.83 21.53; C84 3.61 2.09 22.18; C85 5.17 0.78 20.60; C86 4.06 -0.06 20.06; C87 6.49 0.62 20.08; H88 5.92 3.53 22.44; H89 7.03 2.13 22.14; H90 3.46 3.16 22.34; H91 2.77 1.70 21.62; H92 3.60 1.61 23.17; H93 3.12 0.47 19.93; H94 3.88 -0.89 20.75; H95 4.35 -0.50 19.10; H96 6.60 -0.08 19.25; H97 7.35 0.68 20.73; C98 5.34 4.54 19.83; O99 4.99 5.64 19.86; C100 2.79 3.00 19.07; O101 2.10 3.63 19.69; C102 7.71 3.19 19.35; O103 8.85 3.41 19.32", "the surface after the step": "Si52 4.93 3.24 14.94; Cl76 5.41 2.63 16.89; Ru81 5.78 3.46 19.44; C82 5.50 3.61 21.52; C83 4.17 3.69 20.93; C84 3.29 4.88 21.16; C85 3.83 2.59 20.11; C86 2.57 2.56 19.30; C87 4.81 1.55 19.95; H88 5.85 4.51 22.01; H89 5.81 2.70 22.02; H90 3.89 5.74 21.44; H91 2.70 5.15 20.29; H92 2.59 4.68 21.98; H93 2.08 3.52 19.22; H94 1.86 1.86 19.76; H95 2.76 2.18 18.30; H96 4.60 0.80 19.19; H97 5.33 1.15 20.81; C98 6.16 5.30 19.38; O99 6.36 6.43 19.50; C102 7.58 2.89 19.36; O103 8.67 2.56 19.48"}, "notes_on_the_results": {"doubts": ["At the saddle none of the step's own bonds is clearly forming or breaking: each is either well beyond a bond's length or little changed by the unstable mode, in which C100 moves most. So it's either a very loose saddle or that of another motion on the way, such as a group's turning. Values that rest on it are this path's, and a better path may lie lower."]}}], "rates": {"about": "Rates are by transition-state theory, from each named method's energies on r²SCAN+rVV10's structures, with a value for each temperature. The spread is the range of the methods' logarithms. rev-vdW-DF2 and optB88-vdW are close kin, so their agreement shows little. Gases are ideal, with their translation, rigid rotation, symmetry number and spin. Calculated vibrations are r²SCAN+rVV10's harmonic ones, of the whole molecule and of the surface's light atoms that it engages. A small imaginary one counts as real, and any under 50 cm⁻¹ is raised to that. Every site is taken to cover 0.2 nm², to match the calculated one, to ignore its neighbours and to trap each molecule that strikes it while it's empty. Desorption follows from that by detailed balance. “At once” marks a constant over kT/h, about 10¹³ s⁻¹, where this theory fails and no spread is given. A reaction's rate is how fast an unreacted site is converted for good, if that were its only reaction. A product can fall back until its by-product leaves, or until a further step uses it up, which is assumed to take a second. Only the time that a site spends unreacted is counted, so a rate can exceed that step's. The rate includes the wait for a molecule, so it can't exceed the collisions, and methods that all reach that limit may still differ on the barrier. Tunnelling, other conformers and a weakly bound molecule's free gliding are left out, so the spread isn't the whole error. These are single steps on an ideal face, and not rates of growth.", "celsius": [150, 250, 350, 450], "gas_pressure_Pa": 10, "log10_collisions_with_a_site_per_second": [4.2, 4.1, 4.1, 4.1], "the_whole_molecule": {"vibrations": "calculated", "entropy_of_adsorption_J_per_mol_K_at_250_C_and_1_bar": -188, "desorption": {"log10_rate_constant_per_second": {"r²SCAN+rVV10": [12.7, "at once", "at once", "at once"], "rev-vdW-DF2": ["at once", "at once", "at once", "at once"], "optB88-vdW": [10.8, 12.2, 13.1, "at once"], "HSE06-D3(BJ)": [12.4, "at once", "at once", "at once"]}}, "log10_share_of_sites_taken_if_it_did_not_react": {"r²SCAN+rVV10": [-8.5, -9.6, -10.2, -10.7], "rev-vdW-DF2": [-9.3, -10.2, -10.7, -11.1], "optB88-vdW": [-6.6, -8.0, -8.9, -9.6], "HSE06-D3(BJ)": [-8.2, -9.3, -10.0, -10.5], "spread": [2.7, 2.2, 1.8, 1.5]}}, "reactions": [{"equation": "Ru(dmbd)(CO)₃ → Ru(dmbd)(CO)₂* + CO", "vibrations": "calculated", "over_its_transition_state_from_the_bound_molecule": {"log10_prefactor_per_second_at_250_C": 14.1, "arrhenius_activation_energy_eV_at_250_C": {"r²SCAN+rVV10": 1.82, "rev-vdW-DF2": 1.8, "optB88-vdW": 1.7, "HSE06-D3(BJ)": 1.78}, "log10_rate_constant_per_second": {"r²SCAN+rVV10": [-7.6, -3.5, -0.7, 1.4], "rev-vdW-DF2": [-7.3, -3.3, -0.5, 1.5], "optB88-vdW": [-6.2, -2.4, 0.3, 2.2], "HSE06-D3(BJ)": [-7.2, -3.1, -0.3, 1.6], "spread": [1.4, 1.1, 1.0, 0.8]}}, "log10_reverse_rate_constant_per_second": {"r²SCAN+rVV10": [9.3, 9.7, 10.0, 10.2], "rev-vdW-DF2": [9.2, 9.6, 9.9, 10.1], "optB88-vdW": [9.1, 9.5, 9.8, 10.1], "HSE06-D3(BJ)": [8.9, 9.4, 9.7, 9.9], "spread": [0.4, 0.3, 0.3, 0.3]}, "desorption_of_its_by_product": {"log10_prefactor_per_second_at_250_C": 13.5, "arrhenius_activation_energy_eV_at_250_C": {"r²SCAN+rVV10": 0.08, "rev-vdW-DF2": 0.07, "optB88-vdW": 0.14, "HSE06-D3(BJ)": 0.09}, "log10_rate_constant_per_second": {"r²SCAN+rVV10": [12.5, 12.7, 12.8, 12.9], "rev-vdW-DF2": [12.7, 12.8, 12.9, 13.0], "optB88-vdW": [11.8, 12.1, 12.3, 12.5], "HSE06-D3(BJ)": [12.4, 12.6, 12.7, 12.8], "spread": [0.9, 0.7, 0.6, 0.5]}}, "log10_chance_that_a_colliding_molecule_reacts_before_it_leaves": {"r²SCAN+rVV10": [-20.4, -17.2, -15.0, -13.4], "rev-vdW-DF2": [-20.8, -17.6, -15.3, -13.7], "optB88-vdW": [-17.1, -14.5, -12.8, -11.5], "HSE06-D3(BJ)": [-19.5, -16.5, -14.5, -12.9], "spread": [3.7, 3.1, 2.5, 2.2]}, "log10_rate_per_site_per_second": {"r²SCAN+rVV10": [-16.2, -13.1, -10.9, -9.3], "rev-vdW-DF2": [-16.6, -13.4, -11.2, -9.6], "optB88-vdW": [-12.9, -10.4, -8.7, -7.4], "HSE06-D3(BJ)": [-15.3, -12.4, -10.3, -8.8], "spread": [3.7, 3.0, 2.5, 2.2]}}]}, "run_times": ["placing of the adsorbate's starts, by geometry alone: 4 s on 4 vCPUs (Intel Xeon).", "relaxations with a learned potential, and not DFT, 2 runs (103 atoms): 3 to 47 s each on one shared H100.", "anneals by molecular dynamics, and relaxations with a learned potential, and not DFT, 2 runs (101 to 103 atoms): 41 to 46 s each on one shared H100.", "search for poses with the learned potential PET-MAD-S 1.6.0 and D3 (103 atoms): 1,173 s on 16 vCPUs (AMD EPYC).", "r²SCAN+rVV10 relaxation, with the learned potential PET-MAD choosing the steps, 12 runs (80 to 103 atoms): 41 to 388 s each on 16 vCPUs (AMD EPYC, Intel Xeon).", "r²SCAN+rVV10 single point, with a search for lower electronic states, 10 runs (80 to 103 atoms): 69 to 630 s each on 16 vCPUs (AMD EPYC, Intel Xeon).", "r²SCAN+rVV10 relaxation of a molecule in the DFT code, with the learned potential PET-MAD choosing the steps (23 atoms): 43 s on 16 vCPUs (AMD EPYC).", "r²SCAN+rVV10 single point of a molecule in the DFT code, with a search for lower electronic states (23 atoms): 45 s on 16 vCPUs (AMD EPYC).", "search for the step's paths with the learned potential PET-MAD and D3(BJ) (103 atoms): 3,012 s on 16 vCPUs (AMD EPYC).", "first guesses at the step's saddles with the learned potential PET-MAD and D3(BJ) (103 atoms): 343 s on 16 vCPUs (AMD EPYC).", "searches for saddles and their ends with a learned potential, and not DFT, 3 runs (103 atoms): 61 to 239 s each on one shared H100.", "turning groups about their bonds, with no energies: 2 s on 4 vCPUs (Intel Xeon).", "checks of the proposed structures with the learned potential PET-MAD and D3(BJ) (103 atoms): 165 s on 8 vCPUs (Intel Xeon).", "r²SCAN+rVV10 search for saddles and their ends in the DFT code, with the learned potential PET-MAD choosing the steps (103 atoms): 3,189 s on 32 vCPUs (AMD EPYC).", "r²SCAN+rVV10 relaxation of a molecule in the DFT code, with the learned potential PET-MAD choosing the steps (2 atoms): 40 s on 8 vCPUs (Intel Xeon).", "r²SCAN+rVV10 single point of a molecule in the DFT code, with a search for lower electronic states (2 atoms): 18 s on 8 vCPUs (AMD EPYC).", "rev-vdW-DF2 single point of a molecule in the DFT code, with a search for lower electronic states (23 atoms): 19 s on 16 vCPUs (AMD EPYC).", "optB88-vdW single point of a molecule in the DFT code, with a search for lower electronic states (23 atoms): 19 s on 16 vCPUs (AMD EPYC).", "HSE06-D3(BJ) single point of a molecule in the DFT code, with a search for lower electronic states (23 atoms): 10 s on one H200.", "rev-vdW-DF2 single point of a molecule in the DFT code, with a search for lower electronic states (2 atoms): 17 s on 8 vCPUs (AMD EPYC).", "optB88-vdW single point of a molecule in the DFT code, with a search for lower electronic states (2 atoms): 16 s on 8 vCPUs (AMD EPYC).", "HSE06-D3(BJ) single point of a molecule in the DFT code, with a search for lower electronic states (2 atoms): 16 s on 8 vCPUs (AMD EPYC).", "rev-vdW-DF2 single point, with a search for lower electronic states, 2 runs (80 to 103 atoms): 73 to 185 s each on 16 vCPUs (Intel Xeon).", "optB88-vdW single point, with a search for lower electronic states, 2 runs (80 to 103 atoms): 153 to 230 s each on 16 vCPUs (AMD EPYC, Intel Xeon).", "HSE06-D3(BJ) single point, with a search for lower electronic states, 2 runs (80 to 103 atoms): 276 to 857 s each on 16 vCPUs (AMD EPYC, Intel Xeon).", "rev-vdW-DF2 single points on 4 structures in the DFT code, with a search for lower electronic states (103 atoms): 354 s on 16 vCPUs (AMD EPYC).", "optB88-vdW single points on 4 structures in the DFT code, with a search for lower electronic states (103 atoms): 438 s on 16 vCPUs (AMD EPYC).", "HSE06-D3(BJ) single points on 4 structures in the DFT code, with a search for lower electronic states (103 atoms): 2,506 s on 16 vCPUs (AMD EPYC).", "r²SCAN+rVV10 force constants by finite differences in the DFT code, 10 runs (23 to 103 atoms): 176 to 2,474 s each on 16 vCPUs (AMD EPYC, Intel Xeon).", "r²SCAN+rVV10 force constants by finite differences in the DFT code (2 atoms): 121 s on 8 vCPUs (Intel Xeon)."]}